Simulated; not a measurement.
{"formula": "Ba2YCu2CoO7", "space_group": "Pmmm", "property": "surface energy and work function", "of": {"face": "(0 1 1)", "terminations": ["O, with CuO at 0.47 Å beneath it as cut", "CuO, with Ba at 0.21 Å beneath it as cut"]}, "method": {"name": "r²SCAN on a slab", "program": "dft", "known_error": "In our r²SCAN tests on four faces of Fe and Ni, work functions were 0.25 to 1.0 eV too low, and Fe's mean surface energy matched measurement; other magnets' are untested."}, "notes": ["The slab was started in the crystal's magnetic order, and no other was tried at the face.", "The surface stress is rough: in our test on one face of a metal, it went from 0.8 to 1.9 N/m with the mesh and the thickness.", "The moments are sizes, for each element's outermost atoms, however deep those lie. Each is within a sphere whose radius is about 0.4 of its atom's shortest bond, so a change in that bond at the face changes the value by that alone.", "The cut breaks 16.9 Ba–O (2.76 to 2.95 Å), 4.2 Cu–O (1.94 Å), 4.2 Y–O (2.41 Å) and 2.1 Co–O (1.93 Å) bonds per nm², for the two new faces together.", "The slab's two sides differ, so its energy and stress are their means, and any pair of numbers is in the order of the terminations.", "The slab's atoms weren't shaken in DFT, so any distortion that orders the orbitals at the face may have been missed. In our tests with a U on six faces whose ions have a choice of orbitals, shaking lowered two surface energies, by 12 and 23%.", "The slab is bare and stoichiometric. A learned potential (PET-OMat) chose its cut and starting positions, from which r²SCAN relaxed it, with its middle held. A reconstruction may have been missed, and no other thickness was tried.", "The remaining notes are on the crystal's structure and ground state.", "r²SCAN binds monovalent Cu in oxides too weakly against divalent Cu and the metal, by about 0.1 eV for each Cu atom in our test against measurement. So it makes Cu₂O unstable against CuO and Cu, though the real one is stable.", "A non-collinear magnetic order, of which none was calculated, may be lower.", "Without a U, r²SCAN can turn an insulating oxide or halide with moments into a metal.", "r²SCAN can give a metal moments that are too large, or that the real one lacks, and can choose the wrong order."], "caution": "Some of these results are doubtful; see the notes after them.", "structure": {"cell": {"a": 3.843, "b": 3.868, "c": 11.679}, "sites": [["Ba", "2q", 0, 0, 0.3132], ["Y", "1a", 0, 0, 0], ["Cu", "2t", 0.5, 0.5, 0.1358], ["Co", "1h", 0.5, 0.5, 0.5], ["O", "1d", 0.5, 0, 0.5], ["O", "2r", 0, 0.5, 0.1227], ["O", "2s", 0.5, 0, 0.1224], ["O", "2t", 0.5, 0.5, 0.3483]], "relaxed_in": "r²SCAN", "starting_structure": "a calculated one from the Materials Project", "slab": {"atoms": 78, "thickness_A": 11.0, "surface_cell": {"a": 7.69, "b": 12.89, "gamma": 72.7}}}, "values": {"mean_surface_energy_J_per_m2": 1.08, "work_function_eV": [4.47, 3.17], "mean_tensile_surface_stress_averaged_over_directions_N_per_m": 1.6, "outer_atoms_move_out_from_slab_middle_A": [{"O": -0.29}, {"Cu": -0.05, "O": -0.06}], "moment_within_spheres_of_topmost_atoms_μB": [{"Co": 1.85}, {"Co": 2.18}], "their_moment_within_spheres_in_the_crystal_μB": [{"Co": 2.01}, {"Co": 2.01}]}, "ground_state": {"method": "r²SCAN", "program": "dft", "energy_above_hull_meV_per_atom": 32, "magnetic_order": "antiferromagnetic"}, "notes_on_the_results": {"notes": ["In r²SCAN+U (U = 2.3 eV on Co) the crystal has a gap of 0.09 eV. Here it's relaxed and cut without the U, which our slabs keep only for closed shells, or for magnets with a clear gap. The slab's d or f electrons may still have settled in other orbitals than the crystal's, which isn't checked directly.", "Another cut of this face gives 0.97 J/m², as the mean of its two sides.", "Another cut of this face gives 1.01 J/m²."]}, "run_times": {"this_property": ["The learned potential PET-OMat, first guess at the structure, which DFT may not use (26 atoms): 8 s on 4 vCPUs (AMD EPYC).", "The learned potential PET-OMat, screening and relaxations of candidate slabs, 4 runs: from 90 s (at most 96 atoms, 1 face) to 6.5 min (at most 142 atoms, 6 faces) on 16 vCPUs (AMD EPYC), summing to 13 min.", "r²SCAN relaxation in a fixed cell, 5 runs (spin-polarised, cell with vacuum): from 3.1 min (26 atoms, 50 k-points, 5 steps) to 17 min (78 atoms, 15 k-points, 6 steps) on 16 vCPUs (Intel Xeon), summing to 50 min.", "r²SCAN single point, 9 runs (spin-polarised): from 3.1 min (26 atoms, 672 k-points) to 24 min (78 atoms, 40 k-points, cell with vacuum) on 16 vCPUs, summing to 1.8 h.", "r²SCAN single point with band energies (78 atoms, 40 k-points, bands at 17 k-points, spin-polarised, cell with vacuum): 17 min on 16 vCPUs (Intel Xeon).", "Together these used 50 vCPU-hours.", "These runs were for 5 cuts of its faces together."]}}